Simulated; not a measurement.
{"material": "amorphous SiO₂/largely crystalline HfO₂ with an oxide layer of 75% Sm and 25% Ga", "family": "dipole layers between amorphous silica and largely crystalline hafnia", "design": {"dopant": "Sm", "codopant": "Ga", "share": 25}, "added_cations_1e14_per_cm2": {"Ga": 1.81, "Sm": 5.44}, "method": "Learned potentials made this structure. NEP89 quenched the two films, and PET-MAD relaxed them, and then, with every mass set to 25 u, melted the middle of the stack at 5000 K, held it at 3200 K for 4.5 ps, cooled it to 1400 K in 9 ps and then to 100 K, and relaxed it. r²SCAN in our DFT code at 500 eV (PAW, Γ point, dipole correction) then relaxed it for up to 12 steps, towards 0.12 eV/Å. Atoms tagged 0 stayed where the potentials put them, and those tagged 2 moved as one body. The undoped stacks' and crystalline oxides' values were calculated beforehand in our DFT code, with the same PAW files. A threshold shift is the vacuum step of a blank, which is the same stack with a layer of HfO₂, less this stack's. The learned potential is poor for open 4f shells, so it melted Y in place of Sm, and only the DFT relaxation tells the two apart. There Sm is trivalent, with its 4f electrons held in the core, so their levels are left out of the gap.", "check_against_measurements": "This method missed its check: for six elements, differences between mean shifts were 0.32 V off, where 0.25 was allowed and predicting no change gives 0.44. That supports a large change's direction, and not its size. The other quantities are unchecked. No measured shift was compared for Ga. No measured shift was compared for Sm.", "limits": "There is no silicon channel, gate metal or fixed charge, and the layer was put at the interface by hand. The potentials have no explicit long-range electrostatics. PET-MAD's energies favour large dipoles more than r²SCAN's do, so it probably exaggerates differences between layers. The slab's free faces can set its gap. The melt's height is fixed by an assumed volume for each oxide, which the added thickness mostly repeats.", "note": "This is one small glass. Its step scatters from glass to glass by 0.6 to 1.2 V, depending on the layer, so only the mean of many is a prediction. A state's shares are as our DFT code divides it among the atoms, and another division would give other shares.", "caution": "Some of these results are doubtful; see the notes after them.", "zero_of_the_shifts": "The blank only adds HfO₂ to HfO₂, which should shift nothing, yet its vacuum step lies 0.26 ± 0.05 V from that of the stack with no layer, for an unknown cause. So the zero of these shifts is unsure by about that much, and those from the blank were mostly more negative than the measured ones.", "threshold_shift_of_all_cells_V": {"mean": -0.354, "standard_error": 0.072, "cells": 126, "mean_from_the_stack_with_no_layer": -0.102}, "r2SCAN": {"vacuum_step_hafnia_less_silica_eV": -0.92, "slab_gap_eV": 4.104, "highest_filled_state_shares": {"O": 0.96, "Si": 0.0, "Hf": 0.03, "Sm": 0.01, "Ga": 0.0}, "lowest_empty_state_shares": {"O": 0.42, "Si": 0.0, "Hf": 0.57, "Sm": 0.01, "Ga": 0.0}, "threshold_shift_V": -0.705, "largest_force_left_eV_per_angstrom": 0.294, "dopants": {"Ga": {"effective_coordination_number": 3.91, "oxygen_bond_angstrom": 1.825, "share_of_its_oxygens_on_Si": 0.5, "share_of_its_oxygens_on_Hf": 0.38}, "Sm": {"effective_coordination_number": 5.34, "oxygen_bond_angstrom": 2.34, "share_of_its_oxygens_on_Si": 0.41, "share_of_its_oxygens_on_Hf": 0.67}}, "Si_O_Si_bridges": 41, "oxygens_on_one_Si": 14, "O_O_bonds": 0}, "structure_from_the_learned_potentials": {"cell_angstrom": [10.5, 10.5, 29.0], "elements": "O Si O O O O O O O O O O O Si Si Si O O Si Si O O O O Si Si O Si Si O Si O Si O O O O Si O Si Si O O O Si O O O O O Si O O O O O O O Si O Si O Si O O Si Si Si Si O O O O Hf O O O Hf O O O Hf O O Hf O O Hf Hf O O Hf O O O O Hf O O O O Hf Hf O Hf O Hf Hf O Hf O O O Hf O O Hf O O Hf O O O Hf Hf O Hf O O O O Hf Hf O O Hf O O O O O Hf O O O Sm Ga Sm Sm O Sm O O O O O O Sm O Sm O O Ga O", "tags": "10011000111011110011001000001110011011000111110101101001111000011100110012112122211122112221111112212122222121121222112122112111221221122111222111111111111111111111", "positions_angstrom": [[5.244, 7.969, 12.321], [8.002, 7.991, 5.952], [7.133, 3.147, 7.322], [7.895, 6.594, 9.418], [1.301, 6.678, 10.389], [8.863, 3.274, 5.415], [6.727, 7.056, 5.565], [1.797, 2.548, 8.401], [10.011, 7.823, 12.05], [2.881, 6.301, 17.956], [4.281, 5.326, 12.794], [3.029, 1.208, 6.488], [9.283, 10.468, 11.756], [6.13, 9.252, 11.89], [7.257, 3.642, 13.722], [2.096, 7.421, 17.006], [7.755, 9.486, 5.29], [6.931, 1.698, 5.066], [3.71, 4.174, 11.89], [2.545, 9.399, 11.593], [6.109, 5.636, 7.698], [7.339, 0.576, 7.426], [0.552, 4.37, 9.522], [2.779, 5.827, 8.303], [5.842, 5.8, 6.111], [6.678, 1.872, 8.193], [9.803, 2.257, 7.87], [6.895, 0.259, 5.867], [4.58, 8.952, 9.438], [0.855, 5.693, 12.763], [0.935, 7.05, 11.947], [10.271, 7.116, 8.083], [10.006, 3.238, 6.552], [0.236, 1.607, 13.119], [4.915, 3.058, 11.461], [5.298, 10.439, 5.87], [6.095, 4.962, 10.191], [6.374, 3.478, 10.79], [10.113, 4.796, 6.998], [2.876, 5.554, 6.704], [8.895, 7.682, 8.741], [6.897, 2.345, 9.742], [7.399, 3.5, 12.055], [5.625, 9.773, 10.381], [9.069, 8.919, 11.348], [6.734, 5.15, 14.063], [8.03, 8.326, 7.536], [2.948, 4.587, 10.547], [1.516, 6.285, 6.118], [3.12, 1.46, 14.899], [0.132, 0.841, 11.699], [4.183, 9.732, 8.035], [6.234, 0.006, 12.869], [0.881, 2.665, 5.903], [4.234, 6.1, 5.98], [9.316, 8.836, 9.753], [2.026, 8.126, 12.456], [3.172, 8.836, 10.206], [1.886, 5.392, 9.628], [3.01, 3.944, 6.51], [10.464, 6.344, 6.659], [6.355, 4.455, 5.295], [4.367, 0.51, 7.073], [6.163, 2.653, 14.452], [0.02, 2.097, 10.569], [6.32, 6.227, 9.17], [2.219, 2.569, 6.822], [7.271, 3.165, 5.71], [0.36, 2.776, 9.112], [5.284, 7.471, 9.264], [9.401, 7.14, 5.653], [5.075, 1.674, 7.976], [7.577, 8.528, 11.711], [9.159, 10.131, 23.506], [3.492, 10.2, 20.035], [0.305, 7.859, 20.423], [5.658, 8.667, 22.113], [9.342, 6.407, 19.637], [2.158, 0.89, 21.926], [2.159, 3.415, 22.115], [7.409, 0.924, 23.882], [5.445, 8.388, 16.601], [0.921, 6.605, 16.31], [3.33, 4.323, 15.891], [7.408, 7.549, 22.403], [3.907, 6.175, 23.874], [5.34, 7.037, 15.119], [5.687, 3.05, 19.322], [2.159, 10.132, 23.508], [3.91, 8.983, 23.934], [9.157, 0.884, 21.923], [5.56, 10.271, 19.968], [7.399, 9.792, 20.474], [4.724, 10.289, 16.076], [1.527, 8.679, 17.911], [10.191, 2.844, 17.213], [9.272, 2.703, 19.067], [3.909, 0.925, 23.878], [2.159, 8.665, 22.116], [5.786, 1.08, 18.571], [5.659, 6.141, 21.921], [2.612, 5.33, 19.764], [3.908, 2.3, 22.407], [9.158, 3.41, 22.118], [5.659, 4.884, 23.503], [7.406, 3.734, 23.933], [3.907, 7.551, 22.405], [10.095, 1.914, 15.356], [7.408, 8.983, 23.93], [2.072, 8.848, 19.82], [7.44, 2.579, 20.185], [0.41, 3.732, 23.933], [8.761, 4.663, 18.933], [5.66, 10.133, 23.506], [9.16, 8.662, 22.115], [0.406, 6.173, 23.883], [9.313, 9.714, 20.06], [3.659, 7.318, 20.302], [9.162, 6.134, 21.922], [2.218, 1.569, 19.625], [2.153, 6.139, 21.924], [3.909, 3.734, 23.933], [2.495, 0.976, 17.784], [2.652, 10.449, 16.177], [0.408, 7.545, 22.408], [0.71, 5.6, 19.259], [5.598, 6.764, 19.518], [4.05, 2.244, 20.316], [0.409, 8.981, 23.934], [7.408, 6.176, 23.874], [9.07, 0.606, 18.605], [2.158, 4.883, 23.506], [7.407, 2.297, 22.408], [2.36, 3.577, 18.846], [0.852, 3.563, 14.895], [0.409, 2.297, 22.407], [5.658, 3.417, 22.112], [7.421, 7.008, 20.287], [5.903, 6.481, 17.586], [0.354, 2.433, 20.235], [5.661, 0.891, 21.926], [9.159, 4.882, 23.507], [0.406, 0.922, 23.878], [8.451, 1.041, 15.867], [6.1, 3.319, 17.393], [4.633, 1.335, 13.161], [2.65, 3.207, 14.661], [9.241, 9.66, 16.879], [1.277, 4.553, 17.02], [3.481, 10.3, 12.47], [0.032, 3.805, 12.783], [3.168, 8.329, 16.164], [7.164, 9.304, 16.465], [5.349, 8.676, 18.718], [8.802, 3.372, 14.177], [2.761, 3.198, 12.794], [0.572, 0.185, 15.773], [6.366, 1.197, 16.4], [1.285, 10.369, 11.167], [5.407, 4.962, 16.078], [9.145, 8.254, 18.616], [4.749, 4.886, 19.602], [5.481, 6.555, 13.381], [0.829, 10.385, 19.95]]}, "structure_after_r2SCAN": {"cell_angstrom": [10.5, 10.5, 29.0], "elements": "O Si O O O O O O O O O O O Si Si Si O O Si Si O O O O Si Si O Si Si O Si O Si O O O O Si O Si Si O O O Si O O O O O Si O O O O O O O Si O Si O Si O O Si Si Si Si O O O O Hf O O O Hf O O O Hf O O Hf O O Hf Hf O O Hf O O O O Hf O O O O Hf Hf O Hf O Hf Hf O Hf O O O Hf O O Hf O O Hf O O O Hf Hf O Hf O O O O Hf Hf O O Hf O O O O O Hf O O O Sm Ga Sm Sm O Sm O O O O O O Sm O Sm O O Ga O", "tags": "10011000111011110011001000001110011011000111110101101001111000011100110012112122211122112221111112212122222121121222112122112111221221122111222111111111111111111111", "positions_angstrom": [[5.252, 7.882, 12.047], [8.002, 7.991, 5.952], [7.133, 3.147, 7.322], [7.893, 6.594, 9.411], [1.339, 6.686, 10.453], [8.863, 3.274, 5.415], [6.727, 7.056, 5.565], [1.797, 2.548, 8.401], [10.111, 7.914, 12.086], [2.653, 6.643, 17.651], [4.356, 5.224, 12.876], [3.029, 1.208, 6.488], [9.283, 10.478, 11.728], [6.209, 9.157, 11.78], [7.351, 3.801, 13.654], [2.013, 7.866, 16.77], [7.755, 9.486, 5.29], [6.931, 1.698, 5.066], [3.737, 4.161, 11.867], [2.618, 9.515, 11.574], [6.109, 5.636, 7.698], [7.339, 0.576, 7.426], [0.609, 4.366, 9.605], [2.779, 5.827, 8.303], [5.842, 5.8, 6.111], [6.678, 1.872, 8.193], [9.803, 2.257, 7.87], [6.895, 0.259, 5.867], [4.615, 8.963, 9.423], [0.976, 5.854, 12.927], [1.045, 7.145, 12.016], [10.271, 7.116, 8.083], [10.006, 3.238, 6.552], [0.229, 1.67, 13.072], [4.914, 3.03, 11.471], [5.298, 10.439, 5.87], [6.079, 4.967, 10.188], [6.346, 3.477, 10.782], [10.113, 4.796, 6.998], [2.876, 5.554, 6.704], [8.895, 7.682, 8.741], [6.893, 2.353, 9.735], [7.411, 3.524, 12.007], [5.73, 9.767, 10.301], [9.124, 8.921, 11.326], [6.879, 5.344, 13.901], [8.03, 8.326, 7.536], [3.084, 4.687, 10.506], [1.516, 6.285, 6.118], [3.054, 1.715, 14.811], [0.129, 0.861, 11.688], [4.183, 9.732, 8.035], [6.378, -0.221, 12.89], [0.881, 2.665, 5.903], [4.234, 6.1, 5.98], [9.372, 8.831, 9.733], [2.135, 8.242, 12.461], [3.213, 8.897, 10.198], [1.94, 5.429, 9.656], [3.01, 3.944, 6.51], [10.464, 6.344, 6.659], [6.355, 4.455, 5.295], [4.367, 0.51, 7.073], [6.3, 2.885, 14.508], [0.002, 2.091, 10.533], [6.312, 6.229, 9.168], [2.219, 2.569, 6.822], [7.271, 3.165, 5.71], [0.367, 2.782, 9.106], [5.274, 7.471, 9.214], [9.401, 7.14, 5.653], [5.075, 1.674, 7.976], [7.653, 8.417, 11.638], [8.885, 10.622, 23.281], [3.244, 10.616, 19.964], [0.051, 8.374, 20.213], [5.385, 9.158, 21.887], [9.115, 6.922, 19.446], [1.885, 1.381, 21.701], [1.886, 3.906, 21.889], [7.135, 1.415, 23.656], [5.425, 8.614, 16.334], [0.64, 7.32, 16.105], [3.224, 4.6, 15.77], [7.134, 8.039, 22.177], [3.633, 6.666, 23.648], [5.365, 7.249, 14.886], [5.458, 3.434, 19.184], [1.885, 10.623, 23.282], [3.636, 9.474, 23.708], [8.883, 1.375, 21.698], [5.268, 10.583, 19.812], [7.141, 10.189, 20.298], [4.862, 10.631, 15.788], [1.573, 9.16, 17.687], [9.962, 3.134, 16.996], [8.976, 3.228, 18.81], [3.635, 1.416, 23.652], [1.885, 9.156, 21.89], [5.48, 1.476, 18.527], [5.386, 6.632, 21.696], [2.36, 5.781, 19.552], [3.635, 2.791, 22.182], [8.885, 3.901, 21.892], [5.385, 5.375, 23.278], [7.132, 4.225, 23.707], [3.633, 8.042, 22.179], [10.145, 2.042, 15.215], [7.134, 9.473, 23.704], [1.789, 9.345, 19.652], [7.218, 3.123, 20.035], [0.136, 4.222, 23.707], [8.658, 5.203, 18.602], [5.386, 10.624, 23.281], [8.886, 9.152, 21.889], [0.132, 6.664, 23.657], [8.979, 10.308, 19.676], [3.396, 7.757, 20.042], [8.888, 6.625, 21.696], [1.931, 2.082, 19.409], [1.879, 6.63, 21.698], [3.636, 4.225, 23.707], [2.496, 1.442, 17.665], [2.712, 10.786, 16.156], [0.134, 8.036, 22.182], [0.524, 6.2, 19.065], [5.352, 7.165, 19.295], [3.712, 2.77, 20.126], [0.136, 9.472, 23.709], [7.134, 6.666, 23.648], [8.502, 1.176, 18.317], [1.884, 5.374, 23.28], [7.134, 2.788, 22.182], [2.013, 4.046, 18.614], [0.832, 3.733, 14.753], [0.135, 2.787, 22.181], [5.385, 3.908, 21.887], [7.171, 7.453, 20.04], [5.773, 6.808, 17.402], [0.027, 2.918, 20.001], [5.388, 1.382, 21.7], [8.885, 5.373, 23.281], [0.133, 1.413, 23.653], [8.609, 0.909, 15.429], [6.26, 3.63, 17.38], [4.889, 1.2, 13.475], [2.629, 3.449, 14.53], [9.453, 9.384, 16.267], [1.011, 4.995, 16.742], [3.581, 10.461, 12.36], [0.103, 3.927, 12.534], [3.164, 8.657, 15.925], [7.207, 9.366, 16.279], [5.142, 9.069, 18.453], [8.886, 3.528, 14.068], [2.583, 3.357, 12.66], [0.71, 0.379, 15.666], [6.722, 1.322, 16.552], [1.3, 10.41, 11.163], [5.387, 5.126, 15.915], [8.979, 8.717, 18.366], [4.51, 5.291, 19.323], [5.544, 6.58, 13.216], [0.539, 10.895, 19.557]]}, "notes_on_the_results": {"known_limit": "Where our DFT code holds a lanthanide's 4f shell in the core, it uses pslibrary's PAW files with an added f projector. That projector was set by agreement with VASP, so a repeat in VASP isn't wholly independent. "}, "run_times": ["melt and quench of 2 cells with the learned potential PET-MAD, 64 runs (164 atoms): 3,313 to 5,301 s each on 4 vCPUs (AMD EPYC, Intel Xeon).", "r²SCAN relaxation in our DFT code, 128 runs (164 atoms): 157 to 1,051 s each on 16 vCPUs (AMD EPYC, Intel Xeon).", "HSE06 single point in our DFT code, 4 runs (164 atoms): 526 to 1,251 s each on 16 vCPUs (AMD EPYC, Intel Xeon)."]}